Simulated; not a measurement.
{"formula": "Sc2TeSe2", "space_group": "Immm", "property": "Seebeck coefficient against doping and temperature", "of": {"carriers": "electrons"}, "method": {"name": "Boltzmann equation at a constant relaxation time, on r²SCAN's bands with spin–orbit coupling and without rVV10", "program": "The DFT code and BoltzTraP2 26.3.1", "known_error": "In our tests on 18 doped crystals with gaps under 1 eV in r²SCAN, it missed 76 measured coefficients by 24 μV/K in the median, and nine in ten by under 100."}, "notes": ["BoltzTraP2 interpolated the bands from 353 k-points that symmetry leaves distinct, and misses further points near the edges by about 1 meV.", "Each mass is that of one parabolic band with as many electrons and the same conductivity or Seebeck coefficient. Those are of the electrons alone, and count the undoped crystal's own among them.", "The values without an axis are for grains of all orientations side by side.", "While one sign of carrier conducts, the coefficient depends on how the relaxation time changes with energy, and not on its length. The second set of values has scattering in proportion to the density of states, which in doped crystals missed measurements by more, nearly always falling short, and sometimes had the wrong sign.", "The highest power factor is sought among the dopings of 10¹⁷ to 10²¹ per cm³ that give the coefficient the carriers' own sign, and leave the Fermi level within 0.5 eV of the gap.", "Doping only moves the Fermi level in the static crystal's bands, which is crude at 10²¹ per cm³. Phonon drag and polarons are left out, and whether the crystal can be so doped or so heated isn't calculated.", "The remaining notes are on the crystal's structure and ground state.", "Without spin–orbit coupling, a narrow gap in r²SCAN+rVV10 of a compound of Sb, Te, Hg or Tl can be too wide as well as too narrow.", "With spin–orbit coupling a gap in r²SCAN+rVV10 is usually too narrow, so it needn't be nearer the real one than the gap without."], "caution": "Some of these results are doubtful; see the notes after them.", "values": {"net_doping_per_cm3": [1e+18, 1e+19, 1e+20, 1e+21], "seebeck_coefficient_microvolt_per_K": {"300 K": [-525, -332, -168, -50], "600 K": [-641, -446, -256, -97], "900 K": [-285, -495, -310, -136]}, "seebeck_coefficient_with_scattering_by_density_of_states_microvolt_per_K": {"300 K": [-427, -235, -86, -31], "600 K": [-539, -359, -181, -55], "900 K": [280, -360, -238, -79]}, "seebeck_coefficient_by_axis_microvolt_per_K": {"a": {"300 K": [-544, -351, -184, -59], "600 K": [-660, -467, -275, -114], "900 K": [-132, -509, -331, -153]}, "b": {"300 K": [-529, -336, -173, -50], "600 K": [-647, -451, -260, -96], "900 K": [-450, -502, -312, -135]}, "c": {"300 K": [-511, -318, -154, -38], "600 K": [-621, -426, -236, -81], "900 K": [-298, -474, -288, -118]}}, "conductivity_over_relaxation_time_1e18_per_ohm_m_s": {"300 K": [0.047, 0.47, 4.4, 37], "600 K": [0.041, 0.41, 4.0, 36], "900 K": [0.072, 0.38, 3.7, 34]}, "conductivity_over_relaxation_time_by_axis_1e18_per_ohm_m_s": {"a": {"300 K": [0.033, 0.33, 3.3, 35], "600 K": [0.034, 0.34, 3.4, 35], "900 K": [0.08, 0.35, 3.4, 35]}, "b": {"300 K": [0.05, 0.5, 4.7, 43], "600 K": [0.046, 0.46, 4.5, 41], "900 K": [0.069, 0.43, 4.2, 39]}, "c": {"300 K": [0.059, 0.58, 5.1, 33], "600 K": [0.045, 0.44, 4.2, 31], "900 K": [0.067, 0.37, 3.6, 28]}}, "undoped_seebeck_coefficient_microvolt_per_K": {"600 K": 190, "900 K": 92}, "undoped_seebeck_coefficient_with_scattering_by_density_of_states_microvolt_per_K": {"600 K": 603, "900 K": 393}, "undoped_seebeck_coefficient_by_axis_microvolt_per_K": {"a": {"600 K": 421, "900 K": 233}, "b": {"600 K": -80, "900 K": -136}, "c": {"600 K": 45, "900 K": 78}}, "undoped_conductivity_over_relaxation_time_1e18_per_ohm_m_s": {"600 K": 0.003, "900 K": 0.068}, "undoped_conductivity_over_relaxation_time_by_axis_1e18_per_ohm_m_s": {"a": {"600 K": 0.0042, "900 K": 0.091}, "b": {"600 K": 0.0023, "900 K": 0.053}, "c": {"600 K": 0.0025, "900 K": 0.061}}, "undoped_carriers_of_each_sign_per_cm3": {"600 K": 2.4e+16, "900 K": 6.7e+17}, "fermi_level_above_the_conduction_band_bottom_eV": {"300 K": [-0.08, -0.02, 0.05, 0.22], "600 K": [-0.24, -0.12, 0.01, 0.21], "900 K": [-0.4, -0.24, -0.06, 0.18]}, "conductivity_mass_in_electron_masses": {"300 K": [0.6, 0.6, 0.64, 0.76], "600 K": [0.68, 0.68, 0.7, 0.78], "900 K": [0.74, 0.74, 0.75, 0.83]}, "seebeck_mass_in_electron_masses": {"300 K": [1.3, 1.3, 1.6, 1.7], "600 K": [1.6, 1.6, 1.7, 1.7], "900 K": [1.7, 1.7, 1.7, 1.8]}, "highest_power_factor_over_relaxation_time_1e10_W_per_m_K2_s": {"300 K": 14, "600 K": 36, "900 K": 63}, "doping_at_that_power_factor_per_cm3": {"300 K": 2e+20, "600 K": 5e+20, "900 K": 9e+20}, "seebeck_coefficient_at_that_power_factor_microvolt_per_K": {"300 K": -120, "600 K": -141, "900 K": -144}, "gap_of_these_bands_eV": 0.76}, "structure": {"cell": {"a": 3.96, "b": 5.354, "c": 12.522}, "sites": [["Sc", "4i", 0, 0, 0.1687], ["Te", "2b", 0, 0.5, 0.5], ["Se", "4j", 0.5, 0, 0.3142]], "relaxed_in": "r²SCAN+rVV10", "starting_structure": "a calculated one, made by putting other elements into a structure from the Materials Project or the Crystallography Open Database and relaxing it with the learned potential PET-OMat"}, "ground_state": {"method": "r²SCAN+rVV10", "program": "dft", "energy_above_hull_meV_per_atom": 33, "magnetic_order": "none"}, "notes_on_the_results": {"notes": ["The undoped crystal's own electrons and holes change the coefficient by 10 μV/K or more up to 10¹⁹ per cm³ at 900 K, and the second set's often at heavier doping and lower temperature too. Those values hang on the gap, and on giving electrons and holes the same relaxation time. r²SCAN usually makes a gap too narrow. HSE06 gives these bands a gap of 1.16 eV.", "The bands have a gap of 0.76 eV, against a gap of 0.92 eV without spin–orbit coupling.", "Within 0.3 eV of their bottom, the conduction bands have minima at a point near k = (0.3, 0, 0.99) (2 valleys), at the zone-boundary point k = (0.5, 0, 0.5) (2 valleys, 0.06 eV higher), at the zone-boundary point k = (0, 0, 1) (one valley, 0.12 eV higher) and at a point near k = (0.42, 0, 1) (2 valleys, 0.28 eV higher). Here k is in the reciprocal axes of the conventional cell. Valleys with a barrier of under 15 meV between them count as one.", "The undoped values hang on the gap, and the coefficient above all on the assumption that electrons and holes have the same relaxation time. At 600 K they hold only for a perfect crystal, since a real one's defects can outnumber so few carriers. At 300 K the gap is too wide for the sums to give them."]}, "run_times": {"this_property": ["r²SCAN single point, 2 runs (5 atoms): 7 s (72 k-points) and 12 s (320 k-points) on 4 vCPUs (AMD EPYC).", "r²SCAN single point with band energies, 2 runs (5 atoms, 72 k-points): 8 s (bands at 28 k-points) and 10 s (bands at 78 k-points) on 4 vCPUs (AMD EPYC).", "r²SCAN+SOC single point with band energies, 3 runs (5 atoms, 72 k-points): from 11 s (bands at 65 k-points) to 28 s (bands at 180 k-points) on 16 vCPUs (AMD EPYC), summing to 60 s.", "BoltzTraP2, band interpolation and Boltzmann transport (5 atoms, 7 bands, 353 irreducible k-points): 6 s on 4 vCPUs (AMD EPYC).", "BoltzTraP2, band interpolation and search for valleys (5 atoms, 7 bands, 353 irreducible k-points): 6 s on 4 vCPUs (AMD EPYC).", "Together these used 19 vCPU-minutes."]}}